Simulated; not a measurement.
{"formula": "CH2N4", "space_group": "P1", "property": "orbital make-up of the electronic states", "method": {"name": "r²SCAN+rVV10, with Löwdin's projections of the states", "program": "our DFT code", "known_error": "In our tests on 61 crystals, our DFT code and VASP agreed within 0.05 eV on a centre and 1 point on a share nine times in ten, but another choice of orbitals often changes a share by 10 to 60% of itself, and typically moves a centre by 0.1 eV, or by 0.3 for an early metal's d and 0.7 for a metal's p."}, "notes": ["Our DFT code projects the states on free atoms' orbitals, made orthogonal by Löwdin's method, and our own script averages over energy, so counts and shares are approximate.", "A shell's centre is the mean energy of the middle 80% of its filled states, over all its element's atoms, and its marks are the means around their 10% and 90% points. Its count includes its share of the bonds, so a formally empty shell has one too.", "What a shell has below the lowest energy that is counted, as in the 2s bands of N, O and F, is left out, so its count can be short.", "Energies are from the valence-band top, and states are counted down to −12 eV. A shell may have gaps between its marks, so its centre is a mean and needn't be a level. Weight in a distant band can pull a mark far out, and the centre too.", "The shares of the highest filled and the lowest empty state are means over any states that are degenerate with them. Those within 0.3 eV can differ, since a flatter band nearby can outweigh that state.", "The rest of the states lies in shells that aren't named, such as most elements' outer s, or in no orbital, as between the atoms.", "The remaining notes are on the crystal's structure and ground state.", "In a crystal of molecules, the gap in r²SCAN+rVV10 was typically 35 to 45% narrower than by G₀W₀ in our tests."], "values": {"filled_shells": {"C 2p": {"electrons_per_atom": 2.6, "centre_eV": -4.45, "lower_mark_eV": -9.4, "upper_mark_eV": -0.3}, "H 1s": {"electrons_per_atom": 0.6, "centre_eV": -6.54, "lower_mark_eV": -10.0, "upper_mark_eV": -3.7}, "N 2p": {"electrons_per_atom": 3.4, "centre_eV": -3.4, "lower_mark_eV": -9.7, "upper_mark_eV": -0.2}}, "shares_within_0.3_eV_of_the_valence_band_top_percent": {"N 2p": 75, "C 2p": 11, "the rest": 14}, "shares_within_0.3_eV_of_the_conduction_band_bottom_percent": {"N 2p": 85, "C 2p": 10, "the rest": 6}, "shares_of_the_highest_filled_state_percent": {"N 2p": 86, "the rest": 14}, "shares_of_the_lowest_empty_state_percent": {"N 2p": 85, "C 2p": 9, "the rest": 7}}, "structure": {"cell": {"a": 3.505, "b": 4.674, "c": 4.889, "alpha": 107.9, "beta": 107.6, "gamma": 98.49}, "sites": [["C", "1a", 0, 0, 0], ["H", "1a", 0.1217, 0.1305, 0.4937], ["H", "1a", 0.7945, 0.7685, 0.8949], ["N", "1a", 0.1347, 0.1655, 0.8563], ["N", "1a", 0.1579, 0.1718, 0.3014], ["N", "1a", 0.3786, 0.4423, 0.0782], ["N", "1a", 0.3929, 0.4483, 0.3467]], "relaxed_in": "r²SCAN+rVV10", "starting_structure": "a measured one from the Crystallography Open Database"}, "ground_state": {"method": "r²SCAN+rVV10", "program": "our DFT code", "energy_above_hull_meV_per_atom": 330, "magnetic_order": "none"}, "notes_on_the_results": {"notes": ["The remaining notes are on the crystal's structure and ground state.", "Its volume ends 8% smaller than in the measured structure from which it began. The calculation leaves out thermal and zero-point expansion."]}, "run_times": {"this_property": ["Our DFT code, r²SCAN+rVV10 single point with density of states (7 atoms, 288 k-points, 2,873-point k-mesh for the density of states): 14 s on 16 vCPUs (AMD EPYC)."]}}